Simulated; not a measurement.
{"material": "amorphous SiO₂/largely crystalline HfO₂ with an oxide layer of 75% Te and 25% Zr", "family": "dipole layers between amorphous silica and largely crystalline hafnia", "design": {"dopant": "Te", "codopant": "Zr", "share": 25}, "added_cations_1e14_per_cm2": {"Te": 5.44, "Zr": 1.81}, "method": "Learned potentials made this structure. NEP89 quenched the two films, and PET-MAD relaxed them, and then, with every mass set to 25 u, melted the middle of the stack at 5000 K, held it at 3200 K for 4.5 ps, cooled it to 1400 K in 9 ps and then to 100 K, and relaxed it. r²SCAN at 500 eV (PAW, Γ point, dipole correction) then relaxed it for up to 12 steps, towards 0.12 eV/Å. Atoms tagged 0 stayed where the potentials put them, and those tagged 2 moved as one body. The undoped stacks' and crystalline oxides' values were calculated beforehand in the DFT code, with the same PAW files. A threshold shift is the vacuum step of a blank, which is the same stack with a layer of HfO₂, less this stack's.", "check_against_measurements": "This method missed its check: for six elements, differences between mean shifts were 0.32 V off, where 0.25 was allowed and predicting no change gives 0.44. That supports a large change's direction, and not its size. The other quantities are unchecked. No measured shift was compared for Te. No measured shift was compared for Zr.", "limits": "There is no silicon channel, gate metal or fixed charge, and the layer was put at the interface by hand. The potentials have no explicit long-range electrostatics. PET-MAD's energies favour large dipoles more than r²SCAN's do, so it probably exaggerates differences between layers. The slab's free faces can set its gap. The melt's height is fixed by an assumed volume for each oxide, which the added thickness mostly repeats.", "note": "This is one small glass. Its step scatters from glass to glass by 0.6 to 1.2 V, depending on the layer, so only the mean of many is a prediction. A state's shares are as the DFT code divides it among the atoms, and another division would give other shares.", "zero_of_the_shifts": "The blank only adds HfO₂ to HfO₂, which should shift nothing, yet its vacuum step lies 0.26 ± 0.05 V from that of the stack with no layer, for an unknown cause. So the zero of these shifts is unsure by about that much, and those from the blank were mostly more negative than the measured ones.", "threshold_shift_of_all_cells_V": {"mean": -0.697, "standard_error": 0.067, "cells": 126, "mean_from_the_stack_with_no_layer": -0.439}, "r2SCAN": {"vacuum_step_hafnia_less_silica_eV": -2.107, "slab_gap_eV": 3.602, "highest_filled_state_shares": {"Si": 0.01, "O": 0.78, "Hf": 0.02, "Te": 0.18, "Zr": 0.01}, "lowest_empty_state_shares": {"Si": 0.01, "O": 0.44, "Hf": 0.04, "Te": 0.48, "Zr": 0.03}, "threshold_shift_V": -0.295, "largest_force_left_eV_per_angstrom": 0.183, "dopants": {"Te": {"effective_coordination_number": 3.04, "oxygen_bond_angstrom": 1.908, "share_of_its_oxygens_on_Si": 0.12, "share_of_its_oxygens_on_Hf": 0.47}, "Zr": {"effective_coordination_number": 5.28, "oxygen_bond_angstrom": 2.088, "share_of_its_oxygens_on_Si": 0.33, "share_of_its_oxygens_on_Hf": 0.33}}, "Si_O_Si_bridges": 44, "oxygens_on_one_Si": 8, "O_O_bonds": 0}, "structure_from_the_learned_potentials": {"cell_angstrom": [10.5, 10.5, 30.0], "elements": "Si O O O O O Si Si Si O O Si O O O O Si O Si O O Si Si O O O Si O O Si O O Si Si O Si O Si O O Si Si Si O O O O O Si O O O O O O O O O Si O O O Si O Si O Si O O O Si O Hf Hf Hf O O O O O O O O O O O O Hf Hf Hf O O Hf Hf Hf O Hf Hf O Hf Hf O O O O O Hf O O O Hf Hf O Hf O O O Hf O Hf O O O O O O O O Hf O O O O O O Hf Hf Hf O Hf O O O O O O Te Te O O O Te O Te O O O Te O Te O O O O Zr O O Zr", "tags": "111000101110100101011000000101000111100011001001010100101011011010010101222211222112211111121122212121211122111121112212211112222212212122211122111111111111111111111111", "positions_angstrom": [[9.772, 5.826, 11.406], [9.111, 5.177, 10.062], [4.168, 10.19, 9.962], [1.648, 9.165, 5.847], [3.771, 7.743, 5.469], [7.476, 1.032, 6.11], [2.784, 2.143, 12.589], [8.667, 5.42, 8.523], [4.698, 8.674, 16.98], [1.538, 1.099, 12.436], [5.838, 3.881, 11.207], [5.131, 8.196, 6.256], [10.118, 9.664, 12.551], [7.151, 5.95, 8.403], [3.136, 3.356, 7.412], [3.651, 5.343, 11.412], [9.757, 3.975, 6.501], [6.046, 6.601, 11.455], [4.71, 3.02, 7.384], [3.852, 2.135, 11.329], [2.018, 4.19, 9.667], [0.182, 9.459, 6.463], [2.316, 7.725, 6.166], [6.136, 0.165, 8.132], [9.752, 8.157, 6.126], [8.655, 4.036, 7.69], [6.038, 0.501, 6.573], [2.09, 9.313, 11.466], [9.465, 2.635, 5.696], [2.165, 4.704, 11.216], [4.958, 1.707, 6.446], [1.26, 6.576, 5.746], [10.224, 6.617, 6.311], [3.597, 9.038, 10.965], [3.493, 1.838, 13.992], [5.219, 2.527, 10.532], [6.34, 1.481, 14.242], [5.891, 5.716, 7.414], [1.317, 1.88, 8.714], [0.708, 3.971, 7.218], [5.78, 10.386, 9.677], [5.209, 5.249, 11.902], [0.189, 0.71, 8.873], [9.818, 6.382, 7.882], [7.501, 8.631, 12.56], [0.458, 9.828, 8.039], [9.933, 0.17, 5.747], [6.194, 1.202, 10.59], [9.016, 1.282, 6.464], [0.912, 5.702, 11.414], [6.062, 6.858, 6.24], [0.059, 0.337, 10.408], [9.345, 1.273, 8.084], [4.539, 5.926, 8.306], [5.329, 5.086, 13.496], [2.402, 7.455, 7.776], [9.494, 7.44, 11.322], [9.585, 5.311, 5.573], [0.847, 10.338, 11.736], [9.643, 6.933, 16.586], [4.741, 8.423, 7.827], [3.038, 8.454, 17.097], [9.126, 8.375, 12.578], [5.104, 2.772, 8.929], [6.224, 8.216, 11.62], [5.697, 9.625, 5.75], [1.774, 3.389, 8.283], [3.542, 7.661, 10.114], [5.662, 4.224, 6.815], [9.436, 1.127, 17.095], [3.788, 7.325, 8.582], [6.506, 9.026, 10.216], [4.288, 4.489, 24.091], [7.788, 9.741, 24.109], [6.037, 1.824, 22.994], [7.788, 0.709, 22.717], [2.446, 7.36, 20.888], [7.824, 7.512, 18.714], [6.039, 8.447, 24.478], [4.289, 3.236, 22.506], [7.791, 8.49, 22.524], [9.555, 7.418, 20.777], [3.14, 3.962, 18.508], [6.035, 5.636, 24.524], [6.034, 0.39, 24.53], [0.824, 7.412, 18.819], [6.062, 2.102, 20.872], [2.339, 6.012, 19.29], [4.388, 8.545, 20.36], [6.25, 6.207, 18.888], [9.573, 9.99, 20.726], [4.288, 0.708, 22.709], [9.545, 6.287, 18.492], [0.894, 3.41, 20.448], [4.287, 9.743, 24.106], [0.787, 0.71, 22.71], [0.787, 4.49, 24.096], [7.565, 3.532, 20.479], [4.29, 8.488, 22.522], [6.119, 0.746, 19.042], [7.786, 4.488, 24.094], [8.091, 5.173, 19.552], [2.538, 0.393, 24.527], [9.174, 1.085, 14.353], [4.261, 1.58, 19.223], [4.26, 6.814, 19.169], [2.539, 7.079, 23.003], [9.534, 3.197, 24.47], [9.509, 2.411, 20.788], [2.626, 4.594, 20.778], [4.185, 3.244, 20.37], [0.756, 8.734, 20.357], [9.541, 8.449, 24.48], [7.862, 8.747, 20.389], [9.258, 4.414, 17.281], [5.912, 1.381, 17.11], [7.788, 5.964, 22.711], [9.537, 1.827, 22.998], [0.696, 9.869, 15.669], [9.539, 7.08, 23.004], [2.539, 5.637, 24.524], [2.745, 9.768, 20.171], [5.999, 9.822, 20.621], [0.669, 10.158, 18.815], [2.414, 1.987, 20.828], [2.539, 3.197, 24.462], [0.783, 3.237, 22.512], [9.539, 0.392, 24.531], [2.538, 1.826, 22.992], [7.787, 3.237, 22.509], [3.658, 6.703, 14.985], [9.537, 5.637, 24.524], [0.789, 5.962, 22.71], [0.443, 5.007, 19.402], [0.788, 8.487, 22.522], [9.559, 0.891, 19.174], [0.788, 9.744, 24.105], [6.038, 7.079, 23.002], [6.036, 3.195, 24.463], [2.359, 0.856, 18.942], [7.734, 2.311, 18.904], [0.803, 2.18, 18.859], [4.289, 5.962, 22.706], [2.538, 8.449, 24.476], [7.98, 3.648, 14.808], [9.099, 5.252, 12.743], [7.799, 3.306, 16.937], [2.121, 7.298, 15.895], [2.208, 5.835, 17.11], [4.987, 9.432, 18.398], [4.752, 8.8, 12.118], [9.167, 6.01, 14.838], [9.51, 7.744, 14.037], [7.895, 2.236, 13.551], [6.184, 7.274, 20.788], [6.525, 4.834, 17.193], [4.853, 9.678, 15.723], [9.429, 10.201, 15.825], [7.89, 10.211, 18.891], [2.666, 3.493, 16.713], [3.004, 1.566, 16.937], [4.343, 3.815, 15.918], [5.725, 4.492, 19.989], [7.325, 6.352, 14.946], [5.452, 5.663, 15.394], [2.038, 3.582, 12.391], [5.504, 7.25, 16.918], [4.756, 1.154, 15.515]]}, "structure_after_r2SCAN": {"cell_angstrom": [10.5, 10.5, 30.0], "elements": "Si O O O O O Si Si Si O O Si O O O O Si O Si O O Si Si O O O Si O O Si O O Si Si O Si O Si O O Si Si Si O O O O O Si O O O O O O O O O Si O O O Si O Si O Si O O O Si O Hf Hf Hf O O O O O O O O O O O O Hf Hf Hf O O Hf Hf Hf O Hf Hf O Hf Hf O O O O O Hf O O O Hf Hf O Hf O O O Hf O Hf O O O O O O O O Hf O O O O O O Hf Hf Hf O Hf O O O O O O Te Te O O O Te O Te O O O Te O Te O O O O Zr O O Zr", "tags": "111000101110100101011000000101000111100011001001010100101011011010010101222211222112211111121122212121211122111121112212211112222212212122211122111111111111111111111111", "positions_angstrom": [[9.727, 5.766, 11.429], [9.099, 5.152, 10.056], [4.166, 10.215, 9.965], [1.648, 9.165, 5.847], [3.771, 7.743, 5.469], [7.476, 1.032, 6.11], [2.763, 2.192, 12.536], [8.667, 5.42, 8.523], [4.76, 8.804, 16.807], [1.518, 1.162, 12.369], [5.808, 3.935, 11.157], [5.131, 8.196, 6.256], [10.073, 9.724, 12.54], [7.151, 5.95, 8.403], [3.136, 3.356, 7.412], [3.616, 5.401, 11.344], [9.757, 3.975, 6.501], [6.036, 6.659, 11.311], [4.71, 3.02, 7.384], [3.822, 2.183, 11.278], [1.988, 4.204, 9.66], [0.182, 9.459, 6.463], [2.316, 7.725, 6.166], [6.136, 0.165, 8.132], [9.752, 8.157, 6.126], [8.655, 4.036, 7.69], [6.038, 0.501, 6.573], [2.092, 9.339, 11.508], [9.465, 2.635, 5.696], [2.135, 4.739, 11.194], [4.958, 1.707, 6.446], [1.26, 6.576, 5.746], [10.224, 6.617, 6.311], [3.59, 9.062, 10.964], [3.513, 1.891, 13.916], [5.205, 2.555, 10.517], [6.484, 1.751, 14.087], [5.891, 5.716, 7.414], [1.317, 1.88, 8.714], [0.708, 3.971, 7.218], [5.776, 10.428, 9.678], [5.181, 5.336, 11.785], [0.189, 0.71, 8.873], [9.818, 6.382, 7.882], [7.493, 8.625, 12.567], [0.458, 9.828, 8.039], [9.933, 0.17, 5.747], [6.184, 1.24, 10.599], [9.016, 1.282, 6.464], [0.871, 5.711, 11.429], [6.062, 6.858, 6.24], [0.049, 0.32, 10.396], [9.345, 1.273, 8.084], [4.539, 5.926, 8.306], [5.365, 5.228, 13.368], [2.402, 7.455, 7.776], [9.448, 7.388, 11.37], [9.585, 5.311, 5.573], [0.84, 10.367, 11.73], [9.697, 7.174, 16.574], [4.741, 8.423, 7.827], [3.089, 8.624, 16.824], [9.116, 8.393, 12.573], [5.104, 2.772, 8.929], [6.232, 8.257, 11.587], [5.697, 9.625, 5.75], [1.774, 3.389, 8.283], [3.52, 7.696, 10.103], [5.662, 4.224, 6.815], [9.389, 1.334, 16.939], [3.788, 7.325, 8.582], [6.532, 9.09, 10.214], [4.275, 4.628, 23.934], [7.775, 9.88, 23.952], [6.024, 1.964, 22.837], [7.775, 0.848, 22.559], [2.44, 7.494, 20.743], [7.773, 7.67, 18.587], [6.026, 8.586, 24.321], [4.276, 3.375, 22.349], [7.778, 8.63, 22.366], [9.551, 7.538, 20.588], [3.176, 4.073, 18.326], [6.022, 5.775, 24.366], [6.021, 0.529, 24.373], [0.856, 7.56, 18.695], [6.069, 2.236, 20.715], [2.34, 6.14, 19.127], [4.374, 8.684, 20.211], [6.222, 6.343, 18.773], [9.581, 10.114, 20.55], [4.275, 0.848, 22.552], [9.538, 6.47, 18.499], [0.885, 3.529, 20.287], [4.274, 9.882, 23.949], [0.774, 0.849, 22.552], [0.774, 4.629, 23.939], [7.549, 3.682, 20.344], [4.277, 8.628, 22.365], [6.104, 0.887, 18.887], [7.773, 4.628, 23.937], [8.085, 5.353, 19.512], [2.524, 0.532, 24.37], [9.236, 2.197, 14.275], [4.256, 1.697, 19.107], [4.24, 6.96, 19.037], [2.526, 7.218, 22.846], [9.521, 3.336, 24.312], [9.499, 2.525, 20.617], [2.614, 4.718, 20.607], [4.178, 3.381, 20.212], [0.785, 8.886, 20.2], [9.528, 8.588, 24.322], [7.836, 8.908, 20.237], [9.153, 4.678, 17.172], [5.951, 1.557, 16.981], [7.775, 6.103, 22.554], [9.524, 1.966, 22.841], [0.807, 10.793, 15.182], [9.526, 7.219, 22.847], [2.526, 5.777, 24.367], [2.738, 9.904, 20.01], [5.984, 9.964, 20.476], [0.678, 10.293, 18.635], [2.401, 2.12, 20.671], [2.526, 3.336, 24.304], [0.77, 3.376, 22.355], [9.526, 0.531, 24.374], [2.525, 1.965, 22.835], [7.774, 3.376, 22.352], [3.74, 6.713, 14.827], [9.524, 5.776, 24.367], [0.776, 6.101, 22.553], [0.444, 5.136, 19.252], [0.775, 8.627, 22.365], [9.578, 1.007, 18.983], [0.774, 9.883, 23.948], [6.025, 7.219, 22.845], [6.023, 3.334, 24.306], [2.371, 0.988, 18.757], [7.726, 2.528, 18.721], [0.824, 2.318, 18.681], [4.276, 6.101, 22.548], [2.525, 8.589, 24.319], [7.342, 4.188, 14.797], [9.055, 5.104, 12.73], [7.785, 3.445, 16.842], [2.243, 7.366, 15.688], [2.244, 5.988, 16.959], [4.991, 9.56, 18.243], [4.758, 8.816, 12.104], [9.14, 6.241, 14.997], [9.609, 7.812, 14.014], [7.742, 2.995, 13.374], [6.155, 7.423, 20.657], [6.476, 4.894, 17.19], [5.026, 9.808, 15.569], [9.532, 10.939, 15.273], [7.878, 10.389, 18.764], [2.743, 3.547, 16.53], [3.065, 1.66, 16.803], [4.424, 3.842, 15.771], [5.712, 4.639, 19.898], [7.339, 6.728, 15.016], [5.588, 5.714, 15.276], [2.045, 3.645, 12.396], [5.486, 7.337, 16.814], [4.919, 1.294, 15.307]]}, "run_times": ["melt and quench of 2 cells with the learned potential PET-MAD, 64 runs (168 atoms): 2,189 to 7,628 s each on 4 vCPUs (AMD EPYC, Intel Xeon).", "r²SCAN relaxation, 128 runs (168 atoms): 124 to 956 s each on 16 vCPUs (AMD EPYC, Intel Xeon).", "HSE06 single point, 3 runs (168 atoms): 392 to 545 s each on 16 vCPUs (AMD EPYC)."]}